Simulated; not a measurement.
{"formula": "TiCoGa", "space_group": "R3m", "property": "magnetic ground state among collinear orders", "method": {"name": "r²SCAN", "program": "dft", "known_error": "On metals of V to Ni other than oxides and halides in our tests, it told rightly whether a magnet has a net moment or is an antiferromagnet in 82 of 96, made strong magnets' net moments 14% too large on average, and gave moments to 13 of 22 that have no magnetic order. Its competing phases and elements may have used any of our builds. Put on one zero, their energies agreed within 0.13 meV per atom in nine of ten, but about one magnetic run in fifty ended in another state."}, "notes": ["The moments are spins alone, and a site's is that within a sphere whose radius is about 0.4 of its atom's shortest bond.", "A label such as Ti1 counts that element's sites, in the structure's order.", "r²SCAN puts the magnetic metals Cr, Fe and Co too low in energy beside many of their compounds, so one that has been made can seem unstable, most of all where that element is among its competing phases.", "Plain r²SCAN's moments in the antiferromagnetic metals that we tested were about right where the measured ones are large, but 1 to 2 μB too high where those are about 2 μB or less. Plain r²SCAN also gives moments, small or large, to many metals that have no magnetic order."], "caution": "Some of these results are doubtful; see the notes after them.", "values": {"magnetic_order": "antiferromagnetic", "kind_of_order_is_decided_in_this_method": true, "net_moment_μB_per_formula_unit": 0.0, "site_moments_μB": {"Ti1": [0.12, -0.12], "Co1": [0.88, -0.88], "Co2": [0.58, -0.58]}, "list_of_orders": [{"order": "the ground state's order (spins opposed in 2/3 of the Co1–Co1 pairs at 4.07 Å, 2/3 of the Co1–Co2 pairs at 4.21 Å and none at 5.85 Å)", "energy_meV_per_magnetic_atom": -6.4}, {"order": "spins opposed in 2/3 of the Co1–Co1 pairs at 4.07 Å, 2/3 of the Co1–Co2 pairs at 4.21 Å and 1/3 at 5.85 Å", "energy_meV_per_magnetic_atom": -4.4}, {"order": "spins opposed in 2/3 of the Co1–Co1 pairs at 4.07 Å, 1/3 of the Co1–Co2 pairs at 4.21 Å and 2/3 at 5.85 Å (0.3 to 0.8 μB on Co)", "energy_meV_per_magnetic_atom": -1.8}, {"order": "parallel spins (0.6 μB on only half of the Co)", "energy_meV_per_magnetic_atom": 0}]}, "structure": {"cell": {"a": 4.081, "c": 17.562}, "sites": [["Ti", "3a", 0, 0, 0], ["Ti", "3a", 0, 0, 0.1699], ["Co", "3a", 0, 0, 0.3121], ["Co", "3a", 0, 0, 0.4465], ["Ga", "3a", 0, 0, 0.5846], ["Ga", "3a", 0, 0, 0.7483]], "relaxed_in": "r²SCAN", "starting_structure": "a calculated one from the Alexandria database"}, "ground_state": {"method": "r²SCAN", "program": "dft", "energy_above_hull_meV_per_atom": 91}, "notes_on_the_results": {"notes": ["By their coarse meshes of k-points, the list's energies can be several meV off.", "Another structure of this formula, one built by analogy with a form of TiNiGa, in space group P-62m, lies 44 meV per atom below the crystal.", "Spins are parallel out to 2.36 Å, and opposed in 2/3 of the Co1–Co1 pairs at 4.08 Å and in 2/3 of the Co2–Co2 pairs at 4.08 Å. The spins form alternating (110) layers, 2.0 Å apart. DFT often gives a metal weak moments that the real one lacks, so this one's may not be real.", "This is the lowest state found from eight collinear starts. The list's distances and energies, per Co, are from rougher runs with fewer k-points, on the structure relaxed from parallel spins. With the two compared states relaxed and with the full k-points, this state lies 6.6 meV per Co below parallel spins. The list leaves out further states, from −1.7 up.", "In its magnetic order, a distortion strains the crystal by up to 0.3% and shifts atoms by up to 0.02 Å, which is averaged out in the structure that is given."]}}